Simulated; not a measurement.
{"formula": "C4H8N2NiO6", "space_group": "P2_1/c", "property": "magnetic ground state among collinear orders", "method": {"name": "r²SCAN+U+rVV10 (U = 2.4 eV on Ni)", "program": "dft", "known_error": "On oxides and halides with a U in our tests, it told rightly whether a magnet has a net moment or is an antiferromagnet in 158 of 184, missed measured ordered moments by 0.3 μB on average, and gave an order to 10 of 11 that really have none. Its competing phases and elements may have used any of our builds. Put on one zero, their energies agreed within 0.13 meV per atom in nine of ten, but about one magnetic run in fifty ended in another state."}, "notes": ["The moments are spins alone, and a site's is that within a sphere whose radius is about 0.4 of its atom's shortest bond.", "In our tests on oxides of divalent Mn or Ni, the gap in r²SCAN with a U was mostly too narrow, by up to 1.8 eV."], "caution": "Some of these results are doubtful; see the notes after them.", "values": {"magnetic_order": "antiferromagnetic", "kind_of_order_is_decided_in_this_method": true, "net_moment_μB_per_formula_unit": 0.0, "site_moments_μB": {"Ni": [1.72, -1.72]}, "list_of_orders": [{"order": "the ground state's order (spins opposed in all of the Ni–Ni pairs at 5.73 Å and none at 7.28 Å)", "energy_meV_per_magnetic_atom": -7.0}, {"order": "spins opposed in all of the Ni–Ni pairs at 5.73 Å and all at 7.28 Å", "energy_meV_per_magnetic_atom": -6.9}, {"order": "spins opposed in half of the Ni–Ni pairs at 5.73 Å and all at 7.28 Å", "energy_meV_per_magnetic_atom": -3.5}, {"order": "spins opposed in half of the Ni–Ni pairs at 5.73 Å and none at 7.28 Å", "energy_meV_per_magnetic_atom": -3.5}, {"order": "parallel spins", "energy_meV_per_magnetic_atom": 0}]}, "structure": {"cell": {"a": 7.279, "b": 7.936, "c": 8.267, "beta": 117.42}, "sites": [["N", "4e", 0.3561, 0.0882, 0.7525], ["H", "4e", 0.1018, 0.725, 0.8293], ["H", "4e", 0.2428, 0.1355, 0.6322], ["H", "4e", 0.3222, 0.0521, 0.8542], ["H", "4e", 0.418, 0.6235, 0.8269], ["Ni", "2a", 0, 0, 0], ["C", "4e", 0.0042, 0.2, 0.289], ["C", "4e", 0.4494, 0.584, 0.7148], ["O", "4e", 0.0471, 0.2449, 0.9456], ["O", "4e", 0.0776, 0.0666, 0.2614], ["O", "4e", 0.3054, 0.5373, 0.5659]], "relaxed_in": "r²SCAN+U+rVV10 (U = 2.4 eV on Ni)", "starting_structure": "a measured one from the Crystallography Open Database"}, "ground_state": {"method": "r²SCAN+U+rVV10", "program": "dft", "energy_above_hull_meV_per_atom": 123}, "notes_on_the_results": {"notes": ["By their coarse meshes of k-points, the list's energies can be several meV off.", "Spins are opposed in all of the Ni–Ni pairs at 5.73 Å and in none at 7.28 Å. The spins form alternating (010) layers, 4.0 Å apart.", "This is the lowest state found from seven collinear starts. The list's distances and energies, per Ni, are from rougher runs with fewer k-points, on the structure relaxed from parallel spins. With the full k-points, and relaxed only where that promised a gain, this state lies 7.0 meV per Ni below parallel spins. Relaxing this order promised next to no gain, so its structure is the one to which the parallel start relaxed. The list leaves out further states, from 0.0 up."]}}